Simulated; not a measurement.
{"formula": "Mg2PuIrO8", "space_group": "Cmmm", "property": "band gap", "method": {"name": "HSE06, without phonons or spin–orbit coupling", "program": "dft", "known_error": "We have no test on such magnets, and in our tests on four magnetic dioxides of actinides HSE06 missed the measured gap by 0.3 eV on average."}, "notes": ["Whether the gap is direct is judged in the zone of the magnetic cell, which is twice as large as the crystal's primitive cell and folds its bands.", "HSE06 with spin–orbit coupling isn't set up here for magnets.", "Spin–orbit coupling, which is left out, splits a partly filled f shell, and may change this gap markedly.", "The remaining notes are on the crystal's structure and ground state.", "A partly filled 5f shell has several states in r²SCAN, and a calculation can end in one that is up to 0.1 eV per atom above the lowest, with another gap and another ranking of the magnetic orders.", "r²SCAN puts the filled 5f levels of plutonium too high and the empty ones too low, so the real gap may be much wider than r²SCAN's, as it was by 1.5 to 2 eV in our tests of three dioxides.", "The ground state's two gaps alone don't show whether spin–orbit coupling has inverted the bands.", "The magnetic orders were compared without spin–orbit coupling, which is strong on Ir, and can change which is lowest.", "r²SCAN can choose the wrong magnetic order, or give one to a crystal that really has none."], "caution": "Some of these results are doubtful; see the notes after them.", "structure": {"cell": {"a": 6.492, "b": 6.816, "c": 6.223}, "sites": [["Mg", "4k", 0, 0, 0.2636], ["Pu", "2b", 0.5, 0, 0], ["Ir", "2c", 0.5, 0, 0.5], ["O", "4g", 0.2064, 0, 0], ["O", "4h", 0.2121, 0, 0.5], ["O", "8n", 0, 0.3055, 0.26]], "relaxed_in": "r²SCAN", "starting_structure": "a calculated one from the Alexandria database"}, "values": {"band_gap_eV": 0.87, "gap_type": "direct", "least_direct_gap_eV": 0.87, "band_gap_with_spin_orbit_eV": null}, "ground_state": {"method": "r²SCAN", "program": "dft", "energy_above_hull_meV_per_atom": 37, "band_gap_eV": 0.23, "band_gap_with_spin_orbit_eV": 0.2, "magnetic_order": "antiferromagnetic"}, "notes_on_the_results": {"notes": ["HSE06 can hold up moments and open a false gap in a compound of a 4d or 5d metal that is really a metal, as many ruthenates and molybdates are.", "The remaining notes are on the crystal's structure and ground state.", "The ground state's moments on plutonium are the spins alone, without the orbital moments that spin–orbit coupling brings. The real moments on plutonium, and their order, may be quite different, or they may vanish."]}, "run_times": {"this_property": ["HSE06 single point with band energies, 3 runs (24 atoms, 36 k-points, spin-polarised): from 11 min to 13 min (both of those: bands at 6 k-points) on 16 vCPUs (Intel Xeon), summing to 36 min.", "PBEsol+U single point, 8 runs (24 atoms, 3×3×3 k-mesh, spin-polarised): 35 to 73 s each on 4 vCPUs (Intel Xeon), summing to 6.7 min.", "PBEsol+U search for the lowest filling of the orbitals (24 atoms, 3×3×3 k-mesh, spin-polarised, light settings): 4.8 min on 4 vCPUs (Intel Xeon).", "Together these used 10 vCPU-hours."]}}